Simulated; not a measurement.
{"property": "migration barrier of a dopant or an impurity", "host": "CoSi2", "host_structure": "fluorite-type", "guest": "He", "defect": "interstitial He", "definition": "The highest point of the lowest path that was found on which the guest can travel without end in at least one direction, counted from the defect's lowest form (a form is a relaxed local minimum). As for diffusion in equilibrium, the path needn't pass through that form, though a guest that starts there has to get out of it first. The guest may take a host atom's site while that atom stays beside it (within 3.3 Å for the lowest form, unless the path has a lower one, and about 4.7 Å on the way). It leaves out the energy to form the defect, and any trapping at others.", "method": "Plane-wave PAW DFT in our DFT code, on the host's r²SCAN lattice, with the supercell fixed and all atoms free. Forms were relaxed from many starts and joined by climbing-image elastic bands, in r²SCAN at 420 eV, in 96 sites with 2×2×2 k-points. In all it took 7 relaxations and 6 bands in r²SCAN. r²SCAN's barrier is from single points on the deciding structures, at 520 eV with 5×5×5 k-points. It has no spin polarisation. There is no zero-point, thermal, spin–orbit or added dispersion term.", "known_errors": "r²SCAN missed 13 measured barriers of H, C, N and O in elemental metals by 0.18 eV on average (at worst 0.60 too high). No compound was checked. The search can miss a lower form or path. A second one, with other random starts and twice the effort, moved 3 of 97 barriers by over 0.1 eV. VASP, on the same structures, came within 0.02 eV of 18 r²SCAN barriers of closed-shell defects in hosts with a gap, on average, and 0.11 at worst.", "migration_barrier_eV": {"r2SCAN": 3.2}, "r2SCAN_barrier_is_for_travel": "in all three dimensions, to within about 0.05 eV", "directions": {"about": "These are r²SCAN's as relaxed, and those by extent count from form A. Directions and planes are in the conventional cell, and stand for their equivalents, which together may span more dimensions than one path does. All but the lowest had a lighter search, and so are upper bounds.", "r2SCAN_barriers_by_extent_of_travel_eV": {"in all three dimensions": 2.99}}, "path": {"about": "Structures and energies here are r²SCAN's as relaxed, before the final single points, and energies count from form A. A letter stands for all of a form's copies by symmetry, and a hop may be taken either way. Up to five of the lowest forms are listed, with those on the path. Other atoms than those named may lie well off their sites.", "forms": {"A": {"r2SCAN_energy_eV": 0.0, "is": "He between the sites. Nearest to the guest are 8 Si at 2.34 to 2.35 Å and 6 Co at 2.67 Å."}}, "hops": [{"hop": 1, "between": ["A", "A"], "largest_moves": "He by 3.8 Å", "r2SCAN_energies_along_it_eV": [0.0, 0.77, 2.18, 2.89, 2.99, 2.9, 2.46, 0.79, 0.0], "is_the_highest": true}], "a_sequence_of_hops_that_repeats": [1], "at_the_highest_saddle": "Nearest to the guest are 1 Co at 1.57 Å and 1 Si at 1.80 Å."}, "r2SCAN_as_relaxed_by_sites_in_the_supercell_eV": {"96": 2.99}, "structures": {"about": "The cells are the host's r²SCAN ones. The atoms are those within 4.5 Å of the guest, in Å from it, as r²SCAN relaxed them. The saddle needn't lie beside the lowest form.", "space_group": "Fm-3m (225)", "conventional_cell_ang": [[5.315, 0.0, 0.0], [0.0, 5.315, 0.0], [0.0, 0.0, 5.315]], "supercell_ang": [[0.0, -10.63, 0.0], [-10.63, 0.0, 0.0], [0.0, 0.0, -10.63]], "lowest_form": ["He 0.00 0.00 0.00", "Si -1.35 -1.35 -1.35", "Si 1.35 1.35 -1.35", "Si -1.35 1.35 -1.35", "Si 1.35 -1.35 -1.35", "Si 1.35 -1.35 1.35", "Si 1.35 1.35 1.35", "Si -1.35 1.35 1.35", "Si -1.35 -1.35 1.35", "Co -2.67 0.00 0.00", "Co 0.00 0.00 2.67", "Co 0.00 2.67 0.00", "Co 0.00 -2.67 0.00", "Co 0.00 0.00 -2.67", "Co 2.67 0.00 0.00", "Si -3.99 1.33 -1.33", "Si -3.99 -1.33 1.33", "Si -3.99 -1.33 -1.33", "Si 1.33 -3.99 -1.33", "Si -1.33 3.99 -1.33", "Si -1.33 1.33 -3.99", "Si 1.33 -3.99 1.33", "Si 1.33 -1.33 3.99", "Si -1.33 3.99 1.33", "Si -1.33 -3.99 -1.33", "Si 1.33 -1.33 -3.99", "Si 1.33 3.99 1.33", "Si 1.33 1.33 3.99", "Si 1.33 1.33 -3.99", "Si -1.33 -1.33 -3.99", "Si -3.99 1.33 1.33", "Si -1.33 1.33 3.99", "Si 1.33 3.99 -1.33", "Si 3.99 1.33 -1.33", "Si -1.33 -3.99 1.33", "Si -1.33 -1.33 3.99", "Si 3.99 -1.33 1.33", "Si 3.99 1.33 1.33", "Si 3.99 -1.33 -1.33"], "highest_saddle": ["He 0.00 0.00 0.00", "Co -1.01 0.86 -0.85", "Si 0.93 -1.08 1.09", "Si 0.53 -0.69 -2.15", "Si 0.53 2.15 0.69", "Si -2.25 -0.66 0.66", "Co 1.84 -1.98 -0.68", "Co 1.84 0.69 1.99", "Co -0.83 -1.98 1.98", "Si 0.53 2.04 -2.04", "Si -2.18 -0.67 -2.04", "Si -2.18 2.05 0.68", "Si 3.26 -0.62 0.63", "Si 0.48 -3.40 0.63", "Si 0.48 -0.62 3.41", "Si -2.25 2.10 -2.10", "Si 3.17 -0.64 -2.01", "Si 3.17 2.02 0.65", "Co 1.85 0.70 -3.35", "Co 1.85 3.36 -0.69", "Si 0.50 -3.31 -2.01", "Si 0.50 2.02 3.32", "Co -0.84 -2.00 -3.36", "Si -2.16 -3.31 0.65", "Co -0.84 3.36 2.01", "Si -2.16 -0.64 3.32", "Co -3.50 -1.99 -0.69", "Co -3.50 0.70 2.00", "Si 3.17 2.03 -2.02", "Si -2.17 -3.31 -2.02", "Si -2.17 2.03 3.32"]}, "warnings_in_any_run_including_those_set_aside": {"cutoff_below_recommended": "The cutoff of 520 eV is below the recommended 700 eV."}, "run_times": ["a stretch of the search, which is many r²SCAN relaxations and elastic bands, in our DFT code (97 atoms): 3,508 s on 16 vCPUs (AMD EPYC).", "r²SCAN single point, at the higher cutoff and on the finer mesh, in our DFT code, 3 runs (97 atoms): 269 to 304 s each on 16 vCPUs (AMD EPYC)."]}